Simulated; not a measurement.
{"formula": "VP4O12", "space_group": "C2/c", "property": "effective masses", "method": {"name": "r²SCAN+U without spin–orbit coupling or phonons, as the bare bands' conductivity masses, averaged over each edge's carriers at 300 K", "program": "The DFT code and BoltzTraP2 26.3.1"}, "notes": ["A carrier's mass is the harmonic mean over directions.", "The distance to the next band is the least at one k-point, among the states within 0.1 eV of the edge.", "The moments are held in their order, which a real crystal may have lost at 300 K. Another order, even of nearly the same energy, can halve or double a heavy mass.", "Values are capped at 50 mₑ. A heavier mass is only rough, and the interpolation's noise can make it far too light.", "These masses can depend strongly on the U, and with the same U two codes differed by a quarter in one of our tests. Real carriers in such a crystal may hop as small polarons, which are left out.", "Coordinates of k are in the reciprocal axes of the conventional cell.", "The remaining notes are on the crystal's structure and ground state.", "r²SCAN+U can choose the wrong magnetic order, or give one to a crystal that really has none.", "A U can give moments to a compound with one d electron that really has none, as it does the metal SrVO₃, and VO₂, whose ions really pair."], "caution": "Some of these results are doubtful; see the notes after them.", "structure": {"cell": {"a": 11.736, "b": 8.18, "c": 10.103, "beta": 120.19}, "sites": [["V", "4e", 0, 0.0563, 0.25], ["P", "8f", 0.0026, 0.2563, 0.9758], ["P", "8f", 0.2055, 0.4826, 0.1867], ["O", "8f", 0.0225, 0.2274, 0.3946], ["O", "8f", 0.0235, 0.114, 0.8994], ["O", "8f", 0.1066, 0.3683, 0.6514], ["O", "8f", 0.1305, 0.3689, 0.0377], ["O", "8f", 0.1792, 0.05, 0.3269], ["O", "8f", 0.2363, 0.4059, 0.3307]], "relaxed_in": "r²SCAN+U (U = 1 eV on V)", "starting_structure": "a calculated one from the Materials Project"}, "values": {"electron_mass_mₑ": "over 50", "electron_masses_by_direction_mₑ": {"along a": 43, "along b": "over 50", "normal to the ab plane": "over 50"}, "electron_density_of_states_mass_mₑ": 21, "effective_density_of_conduction_states_at_300_K_per_cm3": 2.4e+21, "conduction_bottom_at": "zone-boundary point k = (1, 0, 0)", "distance_to_the_next_conduction_band_of_its_spin_eV": 0.0, "hole_mass_mₑ": 18, "hole_masses_by_direction_mₑ": {"along c": 8.5, "along b": 22, "normal to the bc plane": "over 50"}, "hole_density_of_states_mass_mₑ": 14, "effective_density_of_valence_states_at_300_K_per_cm3": 1.3e+21, "valence_top_at": "near k = (0.55, 0, −0.48)", "distance_to_the_next_valence_band_of_its_spin_eV": 0.59}, "ground_state": {"method": "r²SCAN+U", "program": "dft", "energy_above_hull_meV_per_atom": 19, "magnetic_order": "antiferromagnetic"}, "notes_on_the_results": {"notes": ["The conduction band comes within 0.02 eV of its bottom at the zone-boundary point k = (1, 0, −0.5) too.", "Electrons, whose edge lies at the zone-boundary point k = (1, 0, 0): 42.7 mₑ along a, 81 along b and 1300 normal to the ab plane, with a harmonic mean of 82. Their band comes within 0.02 eV of that edge at the zone-boundary point k = (1, 0, −0.5), where the gap counts as direct. Their density-of-states mass, with all bands and valleys, is 20.7 mₑ. At the edge's own wavevector, the next band of its spin lies 0.07 eV higher. Among the states within 0.1 eV of the edge, that vertical distance falls to zero.", "The valence band comes within 0.02 eV of its top at the zone-boundary point k = (1, 0, −0.5) too.", "Holes, whose edge lies at a point near k = (0.55, 0, −0.48): 8.49 mₑ along c, 21.6 along b and 1200 normal to the bc plane, with a harmonic mean of 18.2. Their band comes within 0.02 eV of that edge at the zone-boundary point k = (1, 0, −0.5), where the gap counts as direct. Their density-of-states mass, with all bands and valleys, is 13.6 mₑ. At the edge's own wavevector, the next band of its spin lies 0.68 eV lower. Among the states within 0.1 eV of the edge, that vertical distance falls to about 0.59 eV.", "The gap of these bands, 1.54 eV, is well under HSE06's, 3.18, but HSE06 can overstate the gaps of such compounds, so either may be the nearer."], "on_the_method": {"known_error": "We have no test on magnets or on bands as narrow as its electrons' and holes', whose masses depend strongly on the functional and the U, and whose real carriers often hop as small polarons."}}, "run_times": {"this_property": ["r²SCAN+U single point with band energies, 5 runs (34 atoms, 100 k-points, spin-polarised): from 48 s (bands at 42 k-points) to 8.4 min (bands at 320 k-points) on 16 vCPUs, summing to 15 min.", "BoltzTraP2, band interpolation and Boltzmann transport (34 atoms, 6 bands, 187 irreducible k-points): 3 s on 4 vCPUs (AMD EPYC).", "Together these used 3.9 vCPU-hours."]}}